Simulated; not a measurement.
{"formula": "CoAlF5", "space_group": "C2/m", "property": "Bader charges", "method": {"name": "r²SCAN+U (U = 2.3 eV on Co), with Bader's analysis of the density", "program": "our DFT code", "known_error": "In our tests on over 100 crystals, our DFT code's and VASP's mean charges of an element differed by 0.01 e in the median, and by about 0.3 e at most, in perchlorates, where our DFT code's match a calculation with all the electrons."}, "notes": ["Sites are numbered by element in the order of the structure's list, and are given only where an element's atoms differ by 0.05 e or more.", "A Bader charge is not an oxidation state: in a salt it's usually smaller, and in an alloy it also counts how the atoms share the space.", "Our own script averages the atoms' charges, and gives any maximum of the density on a bond between two like atoms of a non-metal or metalloid to those atoms.", "The remaining notes are on the crystal's structure and ground state.", "The crystal's structure is within 0.1 Å of space group Immm.", "In our tests on five chlorides and bromides, the gap in r²SCAN with a U was up to 1.5 eV too narrow. We have tested no fluoride, whose gap may be several eV too narrow.", "r²SCAN+U can choose the wrong magnetic order, or give one to a crystal that really has none.", "With a U, an order of the d orbitals can distort a crystal far more than it really does."], "caution": "The crystal's structure or ground state is in some doubt; see the notes after the results.", "structure": {"cell": {"a": 8.196, "b": 6.183, "c": 3.532, "beta": 114.7}, "sites": [["Co", "2a", 0, 0, 0], ["Al", "2d", 0, 0.5, 0.5], ["F", "2b", 0, 0.5, 0], ["F", "4h", 0, 0.2049, 0.5], ["F", "4i", 0.2604, 0, 0.2678]], "relaxed_in": "r²SCAN+U (U = 2.3 eV on Co)", "starting_structure": "a calculated one from the Materials Project"}, "values": {"mean_charges_e": {"Co": 1.6, "Al": 2.65, "F": -0.85}, "charges_of_unlike_sites_e": {"F1": -0.89, "F2": -0.84, "F3": -0.84}, "mean_basin_volumes_Å3": {"Co": 9.9, "Al": 3.0, "F": 13.7}}, "ground_state": {"method": "r²SCAN+U", "program": "our DFT code", "energy_above_hull_meV_per_atom": 54, "magnetic_order": "antiferromagnetic"}, "notes_on_the_results": {"notes": ["The remaining notes are on the crystal's structure and ground state.", "The crystal's relaxation began in space group Immm with 7 atoms in the primitive cell, and didn't keep that symmetry.", "Another structure of this formula, one built by analogy in space group Cmcm, lies 14 meV per atom below the crystal."]}, "run_times": {"this_property": ["Our DFT code, r²SCAN+U single point with Bader charges (14 atoms, 240 k-points, spin-polarised): 19 s on 16 vCPUs (AMD EPYC)."]}}